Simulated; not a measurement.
{"step": "Ru(CH2CHCHCH2)* + O* → Ru(CH2CHCHCH)* + OH*", "face": "Ru(10-11)", "about": "Part of a network of reactions for the thermal atomic layer deposition of Ru on itself. The slab was cut from the crystal at rev-vdW-DF2's lattice (a = 2.711, c = 4.276 Å), and is 6.5 Å thick, with its lowest 50% of atoms held. In rev-vdW-DF2 its surface energy is 10% above that of the lowest face that was tried, (0001). In rev-vdW-DF2's tests of this slab with Cl, CO and an adatom, a finer k-mesh than the energies' moved an energy of adsorption by up to 0.02 eV (1.0%), a wider cell (where the site was the same) by 0.008 eV (0.4%), and more held layers by 0.09 eV (4.8%), where the percentages are of those energies' mean size.", "method": "Plane-wave PAW DFT in our DFT code. rev-vdW-DF2 made the structures and vibrations, from starts that learned potentials proposed, and r²SCAN+rVV10, optB88-vdW and RPBE are single points on those structures. optB88-vdW is close kin to rev-vdW-DF2, so their agreement shows little, and RPBE has no dispersion, so it binds large fragments too weakly. A star marks what is adsorbed. Each fragment is alone in its cell on a clean face, where a film that grows is crowded and rough. Energies are electronic, with no zero-point energy unless they say so. The slab is Ru56, with its lowest 28 atoms held, in a cell of 0.93 nm² by 25 Å, with a dipole correction. Its k-mesh is 2×2 shifted for structures and 3×3 for energies, which are extrapolated from a Gaussian smearing of 0.2 eV. Each energy had a search for lower electronic states. rev-vdW-DF2's also tested for a magnet, and the other methods have spin only where it found one. Wavenumbers are with the slab held still, so by the reduced mass the stretch of a bond to one of its atoms is too low, by up to about half where that atom is much the lighter. Reactants and products are each at their lowest found, and apart, from runs that aren't among those timed here. Atoms count as bonded within 1.22 times the sum of their covalent radii plus 0.1 Å, and hollows of different stacking aren't told apart.", "search": "The learned potential PET-MAD began 18 scans and 40 guesses with the bonds half made, and refined the lowest, which it also tried at 24 other places. Another learned potential climbed from 32 copies of the lowest tops. DFT tried 3 of the lowest paths, and a lower one may exist. Moves between sites and conformers are taken to be faster than the step. One calculator jumped between all these structures, which is the likely cause of any warning on its trajectory's energy.", "known_errors": ["Against 15 barriers of small molecules on Ru, Rh, Ir and NiAl, derived from measurements (three are those of functionals that match molecular beams, one of them RPBE), the mean absolute error was 0.41 eV (46% of the mean size) in rev-vdW-DF2, 0.50 (55%) in r²SCAN+rVV10, 0.35 (39%) in optB88-vdW and 0.16 (18%) in RPBE. On average rev-vdW-DF2 put the 7 from the gas 0.56 eV (77%) too low, the 5 splittings on the surface 0.29 eV (31%) too low and the 3 recombinations 0.28 eV (22%) too high. In rev-vdW-DF2, 29 differences between them of over 0.2 eV (0.87 on average) were 58% off, and 86% had the right sign. So rev-vdW-DF2 missed our pass mark (0.2 eV and 25%, with differences under 50% off and 85% right in sign). RPBE met it. Trends between faces are barely tested. No measured case had a halogen, a precursor or a large ligand, or was on Mo or a silicide.", "In all 26 whole reactions that were checked against tabulated enthalpies (of metal halides, carbonyls and RuO₄), all four methods put the way from the gaseous precursor to the film too far uphill, by a mean 1.6 to 1.9 eV a molecule (47% to 57% of the mean size). Their spread doesn't show this error, and how it's shared among the steps is unknown.", "A random 162 steps were searched again on PET-MAD alone, about three times as hard and from another seed. In rev-vdW-DF2 its top was over 0.1 eV lower (about 14% of a typical barrier) in 24, and that much higher in 11. Only 10 of the lower ones were converged saddles that lead to the products, and those were at most 0.5 eV lower.", "As a test of the program alone, VASP made r²SCAN+rVV10 single points on the same structures for 1099 steps of smaller fragments without spin. Its barriers differed from our DFT code's by a mean 0.004 eV (0.6% of their mean size), and by at most 0.03."], "outcome": "The top is a saddle that was converged on DFT's forces, with a negative curvature along its mode. DFT relaxations from its two sides gave the structures before and after it. Those could stop at 0.05 eV/Å, so either may be a shelf and no true minimum.", "top_above_the_reactants_eV": {"rev-vdW-DF2": 1.37, "r²SCAN+rVV10": 1.44, "optB88-vdW": 1.45, "RPBE": 1.45, "range": "0.08 eV, 6% of their mean size (0.08 eV without RPBE)"}, "reaction_energy_eV": {"rev-vdW-DF2": 0.22, "r²SCAN+rVV10": 0.11, "optB88-vdW": 0.36, "RPBE": 0.34, "range": "0.25 eV, 97% of their mean size (0.25 eV without RPBE)", "signs": "agree"}, "rates": {"about": "By transition-state theory, at kT/h over the highest in free energy of the top and the two sides, with no tunnelling, diffusion or count of equivalent paths. Where two fragments meet, a constant is per site, and is to be multiplied by both coverages. The adsorbate's atoms vibrate harmonically on a rigid slab, with imaginary modes and those under 50 cm⁻¹ raised to that, which understates the entropy of what is loosely bound.", "°C": [200, 300, 400], "forward": {"rev-vdW-DF2_zero_point_change_to_the_top_eV": -0.16, "rev-vdW-DF2_prefactor_over_the_top_at_300_°C_per_s": "6.5e+12", "log10_rate_constant_per_s": {"rev-vdW-DF2": [-0.1, 2.2, 3.8], "r²SCAN+rVV10": [-0.8, 1.6, 3.3], "optB88-vdW": [-1.0, 1.5, 3.2], "RPBE": [-1.0, 1.5, 3.2], "range": [0.9, 0.7, 0.6], "range_without_RPBE": [0.9, 0.7, 0.6]}}, "backward": {"rev-vdW-DF2_zero_point_change_to_the_top_eV": -0.11, "rev-vdW-DF2_prefactor_over_the_top_at_300_°C_per_s": "1.4e+13", "log10_rate_constant_per_s": {"rev-vdW-DF2": [1.9, 3.9, 5.3], "r²SCAN+rVV10": [0.1, 2.4, 4.1], "optB88-vdW": [2.6, 4.4, 5.8], "RPBE": [2.4, 4.3, 5.7], "range": [2.5, 2.0, 1.7], "range_without_RPBE": [2.5, 2.0, 1.7]}}}, "in_rev-vdW-DF2": {"apart": {"Ru(CH2CHCHCH2)*": "Ru to 4 Ru; C to 2 Ru; C to 1 Ru", "O*": "O to 3 Ru", "Ru(CH2CHCHCH)*": "Ru to 4 Ru; C to 3 Ru; H to 1 Ru; C to 1 Ru", "OH*": "O to 3 Ru"}, "along_the_path": {"before": {"eV_against_the_top_on_the_structures_mesh": -1.04, "parting_C2–H3_Å": 1.13, "forming_H3–O12_Å": 2.86, "bonded": "Ru to 4 Ru; C to 3 Ru; C to 1 Ru; O to 2 Ru"}, "top": {"eV_against_the_top_on_the_structures_mesh": 0.0, "parting_C2–H3_Å": 1.48, "forming_H3–O12_Å": 1.32, "bonded": "Ru to 4 Ru; C to 2 Ru; C to 1 Ru; O to 2 Ru"}, "after": {"eV_against_the_top_on_the_structures_mesh": -1.0, "parting_C2–H3_Å": 2.96, "forming_H3–O12_Å": 0.98, "bonded": "Ru to 4 Ru; C to 3 Ru; H to 1 Ru; C to 1 Ru; O to 2 Ru"}}, "at_the_top": {"bonds_to_the_slab_Å": {"Ru1–Ru(s)": [2.37, 2.55, 2.56, 2.64], "C2–Ru(s)": [2.09, 2.36], "C5–Ru(s)": [2.25], "O12–Ru(s)": [2.0, 2.03]}, "own_bonds_Å": {"C2–C5": 1.45, "Ru1–C7": 2.25, "C5–C7": 1.45, "Ru1–C9": 2.15, "C7–C9": 1.42}, "bader_charge_e": -0.94, "bader_charges_e": {"Ru1": 0.17, "C2": -0.39, "C5": -0.11, "C7": -0.1, "C9": -0.16, "O12": -0.93}, "work_function_eV": {"clean": 5.2, "with_it": 4.47}, "d_band_centre_of_the_bonded_atoms_when_clean_eV": -1.38, "largest_move_of_a_slab_atom_Å": 0.17, "wavenumbers_cm-1": "1610i 60 117 126 148 162 180 261 300 325 356 368 435 442 483 597 672 755 808 860 873 897 1035 1077 1136 1182 1185 1200 1277 1393 1451 2917 2926 3007 3039 3092", "structure_Å": "Ru1 0.00 0.00 1.56; C2 -2.99 2.52 1.64; H3 -4.40 2.11 1.51; H4 -2.73 3.43 2.21; C5 -2.40 1.29 2.14; H6 -3.03 0.38 2.14; C7 -1.22 1.24 2.98; H8 -0.73 2.20 3.18; C9 -0.72 0.06 3.58; H10 0.08 0.14 4.33; H11 -1.36 -0.82 3.69; O12 -5.61 1.61 1.39; Ru(s) 1.18 1.51 -0.26; Ru(s) 1.35 -1.18 -0.25; Ru(s) -1.41 1.61 0.15; Ru(s) -1.33 -1.28 0.07; Ru(s) -3.64 2.90 -0.31; Ru(s) -6.29 2.94 0.07; Ru(s) -6.21 0.15 0.11"}}, "run_times": ["a search for a fragment's poses with the learned potential PET-MAD (67 atoms): 1,157 s on 16 vCPUs (Intel Xeon).", "a search for a step's saddles with the learned potential PET-MAD (68 atoms): 1,003 s on 16 vCPUs (AMD EPYC).", "rev-vdW-DF2 search for a saddle and its ends in our DFT code, with the learned potential PET-MAD choosing the steps, 2 runs (68 atoms): 441 to 667 s each on 16 vCPUs (AMD EPYC, Intel Xeon).", "rev-vdW-DF2 relaxation of a slab in our DFT code (56 atoms): 27 s on 16 vCPUs (AMD EPYC).", "rev-vdW-DF2 single point on a slab in our DFT code, with a search for lower electronic states, 3 runs (56 to 68 atoms): 19 to 386 s each on 16 vCPUs (AMD EPYC).", "r²SCAN+rVV10 single point on a slab in our DFT code, with a search for lower electronic states, 2 runs (56 to 68 atoms): 107 to 284 s each on 16 vCPUs (AMD EPYC, Intel Xeon).", "optB88-vdW single point on a slab in our DFT code, with a search for lower electronic states, 2 runs (56 to 68 atoms): 68 to 138 s each on 16 vCPUs (Intel Xeon).", "RPBE single point on a slab in our DFT code, with a search for lower electronic states, 2 runs (56 to 68 atoms): 29 to 60 s each on 16 vCPUs (AMD EPYC).", "searches for saddles and their ends with a learned potential, and not DFT (68 atoms): 11 s on one shared H100.", "rev-vdW-DF2 force constants of an adsorbate by finite differences in our DFT code, 2 runs (68 atoms): 773 to 831 s each on 16 vCPUs (Intel Xeon)."]}